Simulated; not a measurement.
{"formula": "RbAuBr2Cl", "space_group": "I4/mmm", "property": "relaxed structure and formation energy", "method": {"name": "r²SCAN+rVV10", "program": "dft"}, "notes": ["A learned potential took the relaxation's first steps, and DFT finished it. No distortion of lower symmetry was looked for, except any that an order of spins or orbitals brings, so the crystal may be unstable against one.", "The values with spin–orbit coupling rest on a further run, with no atom moved. All the others leave it out.", "The hull is built from a list of measured and predicted phases of these elements, in the same method. Most of those were relaxed by a learned potential and then loosely by DFT, which in a few left the potential's cell as it was.", "In our tests the cohesive energies of 22 transition metals missed by 0.4 eV per atom on average, and a compound carries its elements' errors in proportion.", "A label such as Au1 counts that element's sites, in the structure's order.", "The formation energy is relative to bcc Rb, fcc Au, solid Br₂ and Cl₂ molecules.", "Our list of phases has no other structure of this formula, so none was compared."], "caution": "Some of these results are doubtful; see the notes after them.", "structure": {"cell": {"a": 7.596, "c": 10.71}, "sites": [["Rb", "4d", 0, 0.5, 0.25], ["Au", "2a", 0, 0, 0], ["Au", "2b", 0, 0, 0.5], ["Br", "8h", 0.2318, 0.2318, 0], ["Cl", "4e", 0, 0, 0.2836]], "relaxed_in": "r²SCAN+rVV10", "before_relaxation": {"source": "a calculated one from the Open Quantum Materials Database", "space_group": "I4/mmm", "cell": {"a": 7.785, "c": 11.184}, "sites": [["Rb", "4d", 0, 0.5, 0.25], ["Au", "2a", 0, 0, 0], ["Au", "2b", 0, 0, 0.5], ["Br", "8h", 0.2286, 0.2286, 0], ["Cl", "4e", 0, 0, 0.2921]]}}, "values": {"formation_energy_eV_per_atom": -1.061, "energy_above_hull_meV_per_atom": 0, "cohesive_energy_eV_per_atom": 2.84, "band_gap_eV": 0.29, "gap_is_direct": false, "least_direct_gap_eV": 0.34, "density_g_per_cm3": 5.13, "volume_Å3_per_atom": 30.9, "magnetic_order": "none", "formation_energy_with_spin_orbit_eV_per_atom": -1.056, "band_gap_with_spin_orbit_eV": 0.26, "least_direct_gap_with_spin_orbit_eV": 0.31, "dimensions_of_bonding": 3, "is_polar": false, "nearest_neighbours_Å": {"Au–Cl": 2.32, "Au–Br": 2.49, "Rb–Br": 3.8}, "neighbours": {"Rb": "8 Br at 3.80 Å and 4 Cl at 3.82 Å [RbBr₈Cl₄ cuboctahedron]", "Au1": "4 Br at 2.49 Å and 2 Cl at 3.04 Å [AuBr₄ square]", "Au2": "2 Cl at 2.32 Å (180° apart) and 4 Br at 2.88 Å", "Br": "2 Au at 2.49 and 2.88 Å (180° apart) and 4 Rb at 3.80 Å", "Cl": "2 Au at 2.32 and 3.04 Å (180° apart) and 4 Rb at 3.82 Å"}, "lowest_mixture_of_other_formulas": [{"formula": "RbAuBr3", "space_group": "C2/m", "share_of_atoms": 0.556, "formation_energy_eV_per_atom": -0.961, "structure_is_from": "the Materials Project"}, {"formula": "Rb3Au3Cl8", "space_group": "C2/c", "share_of_atoms": 0.311, "formation_energy_eV_per_atom": -1.288, "structure_is_from": "the Materials Project"}, {"formula": "RbAuBr3Cl", "space_group": "P2_1", "share_of_atoms": 0.133, "formation_energy_eV_per_atom": -0.944, "structure_is_from": "our own calculations"}], "energy_above_that_mixture_meV_per_atom": 0}, "notes_on_the_results": {"notes": ["With a gap as narrow as this crystal's, r²SCAN+rVV10 can put the wrong valley lowest, as it does in Ge.", "Through its 4 Br and 2 Cl, each Au shares corners with 6 Au (Au–Cl/Br–Au 180°). That count leaves out Rb.", "The relaxed crystal is itself among the listed phases, one from OQMD.", "No moments survive from a start with parallel spins.", "The band gap is indirect, from a point near k = (0.4, 0, 0) to a point near k = (0.49, 0, 0.08). At their nearest, the two edges' k-points lie 0.09 Å⁻¹ apart. The least direct gap lies at a point near k = (0.46, 0, 0.01). Here k is in the reciprocal axes of the conventional cell.", "Spin–orbit coupling changes the gap by at most a third, and on average narrows the direct gaps by under a third of the least one, so the bands are taken not to be inverted by it.", "In r²SCAN+rVV10, a gap as narrow as this crystal's is often half the real one, or less."], "on_the_method": {"known_error": "On compounds with a large volume per atom in our tests, it missed measured formation enthalpies by 0.06 eV per atom and volumes by 1.7% on average. Its competing phases and elements may have used any of our builds. Put on one zero, their energies agreed within 0.13 meV per atom in nine of ten, but about one magnetic run in fifty ended in another state."}}, "run_times": {"relaxation_and_ground_state": ["The learned potential PET-MAD, first guess at the structure, which DFT may not use (10 atoms): 14 s on 4 vCPUs (AMD EPYC).", "r²SCAN+rVV10 single point, 4 runs (10 atoms): from 18 s (3×3×3 k-mesh, spin-polarised) to 23 s (128 k-points) on 4 vCPUs (Intel Xeon), summing to 78 s.", "r²SCAN+rVV10 relaxation (10 atoms, 75 k-points, 7 steps): 18 s on 16 vCPUs (Intel Xeon).", "r²SCAN+rVV10 single point with band energies (10 atoms, 75 k-points, bands at 60 k-points): 7 s on 16 vCPUs (Intel Xeon).", "r²SCAN+rVV10 single point with band energies, 4 runs (10 atoms, 75 k-points): from 17 s (bands at 11 k-points) to 30 s (bands at 33 k-points) on 4 vCPUs (Intel Xeon), summing to 89 s.", "r²SCAN+rVV10+SOC single point with band energies, 2 runs (10 atoms, 75 k-points): 13 s (bands at 11 k-points) and 24 s (with a search for the band edges over many further k-points) on 16 vCPUs (Intel Xeon).", "Together these used 29 vCPU-minutes."]}}